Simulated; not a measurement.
{"material": "Al0.75Sc0.25N with La on 12.5% of the cation sites, stress-free", "series": ["Al0.75Sc0.25N with 6 X on cation sites, in a cell of 48 formula units, stress-free: the element X changes", "Al0.75Sc0.25N with n La on cation sites, in a cell of 48 formula units, stress-free: the number n changes", "Wurtzites with 6 La on cation sites, in a cell of 48 formula units, stress-free: the host changes"], "method": "Plane-wave PAW DFT in our DFT code, with static nuclei, in a neutral periodic cell of 48 formula units, Al30Sc12La6N48. Structures were searched with the learned potential PET-MAD, which also proposed the steps, and relaxed on r²SCAN+rVV10's forces at the k-point (¼, ¼, ¼). Values in r²SCAN, PBEsol and LDA are each relaxed again in that functional, on its own lattice, and HSE06's are single points on the r²SCAN+rVV10 structures. Energies, gaps and charges are taken on four k-points that include Γ, after a search for lower electronic states, which also tries spin in the main method, and in the others if the gap is narrow. A gap is between the last filled and the first empty level there, a defect's included. The smooth cutoff is centred at 570 eV, or 510 eV in HSE06. The cell's size and c/a are free, and it keeps its hexagonal or cubic shape. The cations are in one fixed quasi-random arrangement. Coordinations are Hoppe's effective ones, with their weighted bond lengths. The layered structure is the wurtzite's own cell, relaxed with each column's mean buckling held at zero, so it needn't be a minimum. Rock salt and zinc blende have a quasi-random arrangement of their own. Two cells' levels are lined up by the mean electrostatic potential at their N atoms. There is no vibrational, surface or interface energy.", "known_errors": ["The checks against measurements give mean differences, for r²SCAN+rVV10 unless another method is named. Our marks were set beforehand. A value's is in brackets, and changes between compositions or stresses have to be within 50% of their size, with 80% going the right way.", "The lattice constant a, against AlScN and GaScN films: 0.8% off on 13 values (mark 1%); the changes are 31% off; 9 of 9 go the right way. This met our marks.", "The ratio c/a, against AlScN, AlBN, GaScN and ZnMgO films: 0.9% off on 20 values (mark 1.5%); the changes are 33% off; 12 of 12 go the right way. This met our marks.", "The HSE06 gap, against AlScN, AlBN, AlYN and ZnMgO films: 12% off on 13 values (mark 10%); the changes are 39% off; 7 of 8 go the right way. This missed our marks.", "The dopant's share past which rock salt is lower than wurtzite, against where it first appears in films: 33% off on 4 values (mark 25%). This missed our marks. It's 49% against 35 to 40% in AlScN, 37% against 58% in ZnMgO, and 19% against 30% in AlCrN.", "Other dopants weren't checked, nor the effects of vacancies or strain.", "VASP's r²SCAN+rVV10 differs by 1% on 7 energies (of 339 meV per formula unit on average).", "In undoped crystals, on 33 energies (of 350 meV per formula unit on average), the differences from the RPA are 3% for r²SCAN+rVV10, 5% for r²SCAN, 9% for PBEsol, 6% for LDA and 4% for HSE06.", "A doped cell's stress-free phases are searched twice, the second time harder. So a lower form may remain.", "Another quasi-random arrangement of the dopants changed 36 energies between phases by 5% on average, and 27 meV per formula unit at most."], "energy_over_the_wurtzite_phase_meV_per_formula_unit": {"layered hexagonal (held flat)": {"r²SCAN+rVV10": 162.7, "r²SCAN": 170.6, "PBEsol": 120.2, "LDA": 115.4, "HSE06": 160.4, "methods_agree_on_the_sign": "yes"}, "zinc blende": {"r²SCAN+rVV10": 88.5, "r²SCAN": 88.2, "PBEsol": 85.6, "LDA": 87.0, "HSE06": 94.9, "methods_agree_on_the_sign": "yes"}}, "lowest_of_these": {"r²SCAN+rVV10": "wurtzite", "r²SCAN": "wurtzite", "PBEsol": "wurtzite", "LDA": "wurtzite", "HSE06": "wurtzite"}, "changes": {"from": "AlN with Sc on 25% of the cation sites, stress-free", "the layered hexagonal (held flat) phase's energy over the wurtzite phase's, in meV per formula unit": {"r²SCAN+rVV10": 51.1, "r²SCAN": 48.3, "PBEsol": 45.4, "LDA": 49.0, "HSE06": 50.7, "methods_agree_on_the_sign": "yes"}, "the zinc blende phase's energy over the wurtzite phase's, in meV per formula unit": {"r²SCAN+rVV10": -11.3, "r²SCAN": -10.7, "PBEsol": -7.8, "LDA": -9.5, "HSE06": -8.8, "methods_agree_on_the_sign": "yes"}, "the wurtzite phase's gap, in eV": {"r²SCAN+rVV10": -1.19, "r²SCAN": -1.2, "PBEsol": -1.13, "LDA": -1.06, "HSE06": -1.28, "methods_agree_on_the_sign": "yes"}, "the wurtzite phase's last filled and first empty levels, in eV": {"HSE06": [0.73, -0.55]}}, "phases": {"wurtzite": {"search": "PET-MAD relaxed 51 starts, of which 51 kept this phase, and r²SCAN+rVV10 refined 2.", "r²SCAN+rVV10": {"a_A": 3.333, "c_A": 5.13, "c_over_a": 1.539, "mean_u": 0.3941, "least_and_most_buckling_of_a_column_A": [0.28, 0.71], "volume_per_cation_site_A3": 24.67, "by_element": {"Al": {"coordination": 3.9, "bond_A": 1.918, "bader_charge_e": 2.48}, "La": {"coordination": 4.2, "bond_A": 2.344, "bader_charge_e": 1.81}, "Sc": {"coordination": 3.9, "bond_A": 2.101, "bader_charge_e": 1.88}, "N": {"coordination": 3.5, "bond_A": 1.962, "bader_charge_e": -2.25}}}, "r²SCAN": {"a_A": 3.338, "c_A": 5.144}, "PBEsol": {"a_A": 3.337, "c_A": 5.109}, "LDA": {"a_A": 3.311, "c_A": 5.062}, "gap_eV": {"r²SCAN+rVV10": 2.74, "r²SCAN": 2.77, "PBEsol": 2.3, "LDA": 2.34, "HSE06": 3.53}}, "layered hexagonal (held flat)": {"r²SCAN+rVV10": {"a_A": 3.557, "c_A": 4.357, "c_over_a": 1.225, "mean_u": 0.5, "least_and_most_buckling_of_a_column_A": [0.0, 0.0], "volume_per_cation_site_A3": 23.87, "by_element": {"Al": {"coordination": 4.3, "bond_A": 1.974, "bader_charge_e": 2.49}, "La": {"coordination": 4.8, "bond_A": 2.382, "bader_charge_e": 1.79}, "Sc": {"coordination": 4.7, "bond_A": 2.133, "bader_charge_e": 1.88}, "N": {"coordination": 4.0, "bond_A": 2.023, "bader_charge_e": -2.25}}}, "r²SCAN": {"a_A": 3.565, "c_A": 4.364}, "PBEsol": {"a_A": 3.557, "c_A": 4.344}, "LDA": {"a_A": 3.53, "c_A": 4.302}, "gap_eV": {"r²SCAN+rVV10": 1.92, "r²SCAN": 1.96, "PBEsol": 1.55, "LDA": 1.51, "HSE06": 2.66}, "last_filled_and_first_empty_levels'_shifts_from_the_wurtzite_phase_eV": {"HSE06": [0.44, -0.43]}}, "rock salt": {"search": "PET-MAD relaxed 51 starts, of which 48 kept this phase, and r²SCAN+rVV10 refined 3.", "not_found": "In r²SCAN+rVV10 it distorted past our own limit of 0.40 Å rms. It ended 0.42 Å rms from that lattice's sites. That end lies at +249.7 meV per formula unit from the wurtzite phase."}, "zinc blende": {"search": "PET-MAD relaxed 51 starts, of which 51 kept this phase, and r²SCAN+rVV10 refined 2.", "r²SCAN+rVV10": {"a_A": 4.627, "volume_per_cation_site_A3": 24.77, "by_element": {"Al": {"coordination": 4.0, "bond_A": 1.921, "bader_charge_e": 2.48}, "Sc": {"coordination": 3.9, "bond_A": 2.085, "bader_charge_e": 1.86}, "La": {"coordination": 4.0, "bond_A": 2.349, "bader_charge_e": 1.78}, "N": {"coordination": 3.5, "bond_A": 1.967, "bader_charge_e": -2.23}}}, "r²SCAN": {"a_A": 4.636}, "PBEsol": {"a_A": 4.626}, "LDA": {"a_A": 4.587}, "gap_eV": {"r²SCAN+rVV10": 2.55, "r²SCAN": 2.58, "PBEsol": 2.14, "LDA": 2.15, "HSE06": 3.34}, "last_filled_and_first_empty_levels'_shifts_from_the_wurtzite_phase_eV": {"HSE06": [-0.16, -0.34]}}}, "r²SCAN+rVV10_structure_of_the_wurtzite_phase": {"cell_A": [[9.999, 0.0, 0.0], [0.0, 11.546, 0.0], [0.0, 0.0, 10.259]], "fractional_positions": {"Al": "0.0024 0.0003 0.0040; 0.1637 0.2388 0.0249; 0.9924 0.1545 0.2502; 0.1694 0.4157 0.2310; 0.9878 0.0014 0.4992; 0.9988 0.1463 0.7591; 0.0018 0.4894 0.0231; 0.1621 0.9282 0.2575; 0.0086 0.5154 0.5039; 0.1552 0.7625 0.5195; 0.9929 0.6720 0.7603; 0.1601 0.9204 0.7476; 0.3456 0.1649 0.2594; 0.5060 0.4046 0.2670; 0.5146 0.2389 0.5032; 0.3388 0.4985 0.0258; 0.4971 0.7602 0.9963; 0.5101 0.9245 0.2556; 0.4950 0.7556 0.4997; 0.5040 0.9152 0.7438; 0.8453 0.2363 0.0081; 0.6659 0.1633 0.2539; 0.6711 0.0060 0.5000; 0.8291 0.2301 0.5001; 0.6762 0.1536 0.7470; 0.8290 0.7618 0.9932; 0.8269 0.9329 0.2460; 0.6573 0.4991 0.4967; 0.6647 0.6833 0.7631; 0.8397 0.9195 0.7611", "La": "0.1629 0.2572 0.4856; 0.1801 0.4169 0.7810; 0.0066 0.6811 0.2444; 0.8367 0.4050 0.7326; 0.6670 0.4923 0.9861; 0.8020 0.7561 0.5099", "Sc": "0.1664 0.7540 0.9728; 0.3251 0.9904 0.0147; 0.4954 0.2477 0.9950; 0.3385 0.9860 0.4809; 0.3355 0.1486 0.7509; 0.4967 0.4167 0.7174; 0.3371 0.6895 0.2411; 0.3395 0.5203 0.4657; 0.3444 0.6756 0.7367; 0.6675 0.0001 0.9915; 0.8351 0.4000 0.2601; 0.6518 0.6696 0.2331", "N": "0.0014 0.9989 0.1903; 0.1680 0.2382 0.2151; 0.9755 0.1530 0.4307; 0.1573 0.4498 0.4205; 0.9966 0.9917 0.6890; 0.1557 0.2237 0.7131; 0.0039 0.1596 0.9520; 0.1736 0.4124 0.0146; 0.0005 0.4858 0.2019; 0.1883 0.7881 0.1682; 0.0081 0.6738 0.4710; 0.1401 0.9156 0.4423; 0.0104 0.5251 0.6870; 0.1529 0.7585 0.7145; 0.9842 0.6520 0.9570; 0.1532 0.9293 0.9298; 0.3363 0.0025 0.2275; 0.5037 0.2482 0.2031; 0.3641 0.1601 0.4441; 0.5117 0.3989 0.4563; 0.3332 0.9768 0.6887; 0.5190 0.2331 0.6904; 0.3195 0.1624 0.9598; 0.4577 0.4115 0.9228; 0.3494 0.4961 0.2149; 0.4978 0.7773 0.1785; 0.3216 0.7075 0.4551; 0.5290 0.9090 0.4400; 0.3397 0.5142 0.6636; 0.5222 0.7625 0.6837; 0.3481 0.6558 0.9533; 0.4922 0.9123 0.9289; 0.6609 0.0087 0.1951; 0.8315 0.2262 0.1928; 0.6682 0.1635 0.4413; 0.8342 0.4133 0.4719; 0.6711 0.9926 0.6958; 0.8403 0.2077 0.6812; 0.6828 0.1746 0.9325; 0.8700 0.3920 0.9654; 0.6595 0.4853 0.2105; 0.8118 0.7777 0.1845; 0.6136 0.6458 0.4287; 0.8286 0.9414 0.4306; 0.6548 0.5312 0.6894; 0.8335 0.7566 0.7367; 0.6616 0.6936 0.9490; 0.8484 0.9212 0.9450"}}, "run_times": ["one phase's search with PET-MAD, and its r²SCAN+rVV10 relaxations in our DFT code, 6 runs (96 atoms): 179 to 696 s each on 8 vCPUs (AMD EPYC).", "one route's r²SCAN+rVV10 relaxations and elastic bands in our DFT code, with starts and steps from PET-MAD (96 atoms): 1,127 s on 8 vCPUs (AMD EPYC).", "r²SCAN+rVV10 single points in our DFT code, with a search for lower electronic states and Bader charges (96 atoms): 445 s on 16 vCPUs (AMD EPYC).", "the phases, bands and saddle relaxed again in r²SCAN, in our DFT code, with steps from PET-MAD (96 atoms): 940 s on 8 vCPUs (AMD EPYC).", "r²SCAN single points in our DFT code, with a search for lower electronic states (96 atoms): 204 s on 16 vCPUs (AMD EPYC).", "the phases, bands and saddle relaxed again in PBEsol, in our DFT code, with steps from PET-MAD (96 atoms): 759 s on 8 vCPUs (AMD EPYC).", "PBEsol single points in our DFT code, with a search for lower electronic states (96 atoms): 50 s on 16 vCPUs (AMD EPYC).", "the phases, bands and saddle relaxed again in LDA, in our DFT code, with steps from PET-MAD (96 atoms): 693 s on 8 vCPUs (AMD EPYC).", "LDA single points in our DFT code, with a search for lower electronic states (96 atoms): 39 s on 16 vCPUs (AMD EPYC).", "HSE06 single points in our DFT code, with a search for lower electronic states (96 atoms): 40 s on one H200."]}